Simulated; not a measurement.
{"formula": "Bi2OS2", "space_group": "P4/nmm", "property": "point defect", "of": {"defect": "F on S's site", "site": ["S", "2c", 0.25, 0.25, 0.8129]}, "method": {"name": "r²SCAN+rVV10 supercell at one k-point, searched from several starting structures in PBEsol, relaxed in VASP, given its energies by single points in our DFT code, corrected for its size, and set against HSE06's band edges", "program": "VASP 6.6.1 for the supercells' structures, with our DFT code for their energies, our DFT code for the band edges and the permittivity, and pydefect 0.10.1 for the correction", "known_error": "Twenty donors' levels were 0.15 eV from measured ones on average, but the seven deeper than 0.1 eV were 0.4 off and the worst 1.4; formation energies were 0.5 eV off for Schottky and Frenkel pairs, nearly all in halides, and a like calculation of neutral oxygen vacancies was 0.8 eV off. All those tests but the oxygen vacancies' had VASP's energies for the supercells, and not our DFT code's. The cells weren't relaxed again in our DFT code, which would usually change the energies only slightly."}, "notes": ["Only the nearest neighbours are listed, so longer bonds may be left out.", "The remaining notes are on the crystal's structure and ground state.", "The ground state's two gaps alone don't show whether spin–orbit coupling has inverted the bands.", "Without spin–orbit coupling, the gap in r²SCAN+rVV10 of a compound of Pb, Bi or Po can be far wider than the real one, as it is in PbTe and Bi₂Te₃.", "With spin–orbit coupling a gap in r²SCAN+rVV10 is usually too narrow, unless the bands are inverted, so it needn't be nearer the real one than the gap without."], "values": {"host_band_gap_eV": 1.28, "stable_charges": [1, 0], "further_charges_may_be_stable": true, "transition_levels": [{"charges": "+1/0", "above_valence_band_eV": 1.28, "below_conduction_band_eV": 0.0, "kind": "shallow donor"}], "formation_energy_with_fermi_level_at_valence_band_top_eV": {"+1": -0.56, "0": 0.72}, "formation_energy_with_fermi_level_in_mid_gap_eV": 0.08, "growth_for_these_energies": {"favours_the_defect": "most", "chemical_potentials_from_elements_at_0_K_eV": {"F": -3.61, "S": -0.76}, "in_equilibrium_with": ["elemental Bi", "solid Bi₇O₅F₁₁ from the Materials Project", "solid BiOF from the Materials Project"]}}, "structure": {"origin_choice": 2, "cell": {"a": 3.948, "c": 13.913}, "sites": [["Bi", "2c", 0.25, 0.25, 0.0898], ["Bi", "2c", 0.25, 0.25, 0.6331], ["O", "2a", 0.75, 0.25, 0], ["S", "2c", 0.25, 0.25, 0.3924], ["S", "2c", 0.25, 0.25, 0.8129]], "relaxed_in": "r²SCAN+rVV10", "starting_structure": "a calculated one from the Materials Project"}, "ground_state": {"method": "r²SCAN+rVV10", "program": "our DFT code", "energy_above_hull_meV_per_atom": 0, "magnetic_order": "none"}, "notes_on_the_results": {"notes": ["Charges from +1 to −1 were calculated, in a supercell of 80 atoms whose images lie 11.2 Å apart. There, at one mean-value k-point, away from Γ, VASP relaxed seven defect structures with PBEsol, and then, with r²SCAN+rVV10, the best at each charge that the defect held. A relaxation stops, often at its first step in the second functional, once it is predicted to gain under 4 meV more in the first or 8 meV in the second, and that gain is counted. One that runs out of steps may have up to 50 meV left. The size correction (after Kumagai and Oba) uses a static permittivity of 27 to over 200 by axis. Of two sites it is on the one that is lowest at a charge of +1, by 0.70 eV in PBEsol. Its other charges were started only there, and on another site its levels may differ.", "Aligned by the mean electrostatic potential, HSE06's valence-band top lies 0.19 eV below r²SCAN+rVV10's, and its conduction-band bottom 0.02 eV above r²SCAN+rVV10's, whose gap is 1.08 eV with the supercell's settings. These values leave out spin–orbit coupling, which narrows the ground state's gap by 0.59 eV. Unless it is said below, a deep level stays put while those edges move, so its depth changes by that edge's shift.", "The formation energies and levels are from single points in our DFT code with r²SCAN+rVV10, at the same k-point, on the structures that VASP relaxed: the perfect cell's and the defect's at a charge of +1. The elements' energies are our DFT code's too, as the chemical potentials are. The structures, the spins, the orbitals that decide which states count and the band masses are VASP's. So are r²SCAN's own gap and band edges above.", "The level (+1/0) is shallow: no deeper state of its electron was found by a search that began in PBEsol, and a hydrogen-like model with a calculated band mass of 0.28 free-electron masses binds it by under 0.01 eV.", "At a charge of +1, it has 1 Bi at 2.18 Å, where S had 1 Bi at 2.50 Å, and lies 0.3 Å off the site.", "At a charge of −1 each of the search's usual starting structures that settled in PBEsol left the extra electrons in its conduction band, which lies too low, or just below it, in an orbital that reaches far from the defect. In the perfect supercell, the best of nine other k-points puts the lowest empty level 1.11 eV higher than the usual one does. So two distorted starting structures were relaxed again at that k-point, whose total energies can't be set against the usual one's. None gave a settled structure with those electrons localised below the usual k-point's conduction band. A DX centre isn't ruled out.", "F₂ and O₂ are taken as no richer than at 1000 K and 1 bar, and all else is at 0 K. With the Fermi level less than 0.56 eV above the valence-band top its energy is below zero, so it would form until it had pushed the Fermi level back."]}, "run_times": {"this_property": ["Our DFT code, r²SCAN single point, 2 runs (10 atoms): 5 s (50 k-points) and 6 s (196 k-points) on 4 vCPUs.", "Our DFT code, r²SCAN single point with band energies, 7 runs (10 atoms): from 5 s (50 k-points, bands at 7 k-points) to 9 s (50 k-points, bands at 10 k-points) on 4 vCPUs, summing to 52 s.", "Our DFT code, HSE06 single point with band energies (10 atoms, 98 k-points, bands at 2 k-points): 31 s on 16 vCPUs (AMD EPYC).", "Our DFT code, r²SCAN DFPT Γ-point phonons, permittivity and Born charges with their ground state (10 atoms, 128 k-points, 672-point k-mesh for the field's response in a reduced basis): 4.5 min on 16 vCPUs (AMD EPYC).", "Our DFT code, r²SCAN DFPT Γ-point phonons with their ground state (10 atoms, 400 k-points): 4.0 min on 16 vCPUs (AMD EPYC).", "pydefect, finite-size charge corrections, 6 runs: 2 to 5 s each on 4 vCPUs, summing to 22 s.", "Our DFT code, r²SCAN+rVV10 single point, 2 runs (80 atoms, 1 k-point): 1.9 min and 7.2 min (charged cell) on 4 vCPUs (Intel Xeon).", "Our DFT code, r²SCAN+rVV10 single point with band energies (10 atoms, 128 k-points, bands at 4 k-points): 25 s on 4 vCPUs (Intel Xeon).", "Its runs, timed or not, include those on the perfect crystal, and any on an element, but not those behind its hull of competing phases."]}}